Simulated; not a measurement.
{"formula": "CaFeSi2O6", "space_group": "P-1", "property": "electric field gradients and quadrupole couplings", "method": {"name": "r²SCAN+U (U = 2.5 eV on Fe)", "program": "dft", "known_error": "In our tests on 74 crystals, none a known magnet or with a U, 83 quadrupole couplings lay typically 10% from the measured ones, but small ones can be far off, and in four salts with nearly degenerate d orbitals Fe's Mössbauer splittings were mostly 1.6 to 3 times too large."}, "notes": ["The gradients are for atoms at rest. Vzz is the tensor's principal value of largest size. A coupling is the size of eQVzz/h, for the isotope's tabulated quadrupole moment Q (Stone, IAEA, INDC(NDS)-0833, 2021). A site's number counts its element's sites in the structure's order.", "The gradients are those of the magnetic state, whose order, uneven filling of the orbitals or slight distortion can give a site a gradient or an asymmetry that the structure's symmetry forbids. Where it makes a site's atoms differ, the largest is given. An NQR line leaves out the hyperfine field of that order, which would split it.", "The remaining notes are on the crystal's structure and ground state.", "In our tests on oxides, the gap in r²SCAN with a U missed measured ones by 0.5 eV on average, and was about as often too wide as too narrow.", "r²SCAN+U can choose the wrong magnetic order, or give one to a crystal that really has none."], "caution": "Some of these results are doubtful; see the notes after them.", "values": {"sites": {"Ca1": {"Vzz_1e21_V_per_m2": 3.58, "asymmetry": 0.54, "isotope": "43Ca", "quadrupole_coupling_size_MHz": 3.53, "highest_NQR_line_MHz": 0.733}, "Ca2": {"Vzz_1e21_V_per_m2": -2.52, "asymmetry": 0.86, "isotope": "43Ca", "quadrupole_coupling_size_MHz": 2.49, "highest_NQR_line_MHz": 0.491}, "Fe1": {"Vzz_1e21_V_per_m2": 17.1, "asymmetry": 0.67}, "Fe2": {"Vzz_1e21_V_per_m2": 15.2, "asymmetry": 0.15}, "Si1": {"Vzz_1e21_V_per_m2": -3.59, "asymmetry": 0.47}, "Si2": {"Vzz_1e21_V_per_m2": -3.63, "asymmetry": 0.57}, "Si3": {"Vzz_1e21_V_per_m2": -4.27, "asymmetry": 0.6}, "O1": {"Vzz_1e21_V_per_m2": 8.61, "asymmetry": 0.2, "Vzz_axis": "along a (towards a neighbouring Si)", "isotope": "17O", "quadrupole_coupling_size_MHz": 5.33, "highest_NQR_line_MHz": 1.59}, "O2": {"Vzz_1e21_V_per_m2": 7.63, "asymmetry": 0.6, "Vzz_axis": "at 22° to its shortest bond (to Si)", "isotope": "17O", "quadrupole_coupling_size_MHz": 4.72, "highest_NQR_line_MHz": 1.34}, "O3": {"Vzz_1e21_V_per_m2": 4.5, "asymmetry": 0.82, "Vzz_axis": "at 12° to its shortest bond (to Si)", "isotope": "17O", "quadrupole_coupling_size_MHz": 2.79, "highest_NQR_line_MHz": 0.759}, "O4": {"Vzz_1e21_V_per_m2": 4.61, "asymmetry": 0.36, "Vzz_axis": "towards a neighbouring Si", "isotope": "17O", "quadrupole_coupling_size_MHz": 2.85, "highest_NQR_line_MHz": 0.836}, "O5": {"Vzz_1e21_V_per_m2": 4.51, "asymmetry": 0.6, "Vzz_axis": "towards a neighbouring Si", "isotope": "17O", "quadrupole_coupling_size_MHz": 2.79, "highest_NQR_line_MHz": 0.789}, "O6": {"Vzz_1e21_V_per_m2": 5.56, "asymmetry": 0.19, "Vzz_axis": "towards a neighbouring Si", "isotope": "17O", "quadrupole_coupling_size_MHz": 3.44, "highest_NQR_line_MHz": 1.02}, "O7": {"Vzz_1e21_V_per_m2": 4.02, "asymmetry": 0.56, "Vzz_axis": "towards a neighbouring Si", "isotope": "17O", "quadrupole_coupling_size_MHz": 2.49, "highest_NQR_line_MHz": 0.707}, "O8": {"Vzz_1e21_V_per_m2": 4.27, "asymmetry": 0.39, "Vzz_axis": "towards a neighbouring Si", "isotope": "17O", "quadrupole_coupling_size_MHz": 2.64, "highest_NQR_line_MHz": 0.771}, "O9": {"Vzz_1e21_V_per_m2": 7.77, "asymmetry": 0.7, "Vzz_axis": "at 21° to its shortest bond (to Si)", "isotope": "17O", "quadrupole_coupling_size_MHz": 4.81, "highest_NQR_line_MHz": 1.34}}}, "structure": {"cell": {"a": 7.102, "b": 7.669, "c": 7.722, "alpha": 78.8, "beta": 63.49, "gamma": 75.67}, "sites": [["Ca", "1a", 0, 0, 0], ["Ca", "2i", 0.0664, 0.306, 0.2536], ["Fe", "1d", 0.5, 0, 0], ["Fe", "2i", 0.4425, 0.7116, 0.755], ["Si", "2i", 0.1964, 0.6765, 0.2351], ["Si", "2i", 0.2532, 0.3287, 0.7737], ["Si", "2i", 0.3094, 0.8939, 0.4541], ["O", "2i", 0.047, 0.3252, 0.7317], ["O", "2i", 0.1606, 0.7775, 0.4207], ["O", "2i", 0.2011, 0.9055, 0.6859], ["O", "2i", 0.2343, 0.5323, 0.8047], ["O", "2i", 0.2411, 0.1849, 0.961], ["O", "2i", 0.3045, 0.4687, 0.2479], ["O", "2i", 0.3051, 0.8038, 0.0389], ["O", "2i", 0.342, 0.0716, 0.3028], ["O", "2i", 0.4636, 0.2507, 0.583]], "relaxed_in": "r²SCAN+U (U = 2.5 eV on Fe)", "starting_structure": "a calculated one from the Open Quantum Materials Database"}, "ground_state": {"method": "r²SCAN+U", "program": "dft", "energy_above_hull_meV_per_atom": 8, "magnetic_order": "ferromagnetic", "kind_of_order_is_decided_in_this_method": false}, "notes_on_the_results": {"notes": ["By Löwdin's projections, O1's p orbital along the axis of Vzz holds 1.60 electrons, and the two across it 1.81 each on average; O2's p orbital along the axis of Vzz holds 1.60 electrons, and the two across it 1.79 each on average; O9's p orbital along the axis of Vzz holds 1.60 electrons, and the two across it 1.81 each on average. These counts move charge from anions to cations, so they compare only between sites with like neighbours, and to about 0.03 electron. In our tests such counts followed large changes of a gradient, but not always those of about 10%.", "Where the asymmetry is near 1, Vzz's sign and axis say little.", "The remaining notes are on the crystal's structure and ground state.", "The crystal lies 8 meV per atom above another structure of this formula, a measured one (COD 9010072) in space group C2/c.", "The magnetic order is undecided, since the lowest states are too close to rank with confidence.", "The gap depends on the order: in r²SCAN+U and on the same k-points, another state, with opposed spins and no net moment, has a gap that is 0.08 eV wider.", "The electrons with a U may settle in several states, and this is the lowest that a search found in this cell."]}, "run_times": {"this_property": ["r²SCAN+U single point with electric field gradients (30 atoms, 120 k-points, spin-polarised): 74 s on 16 vCPUs (AMD EPYC).", "r²SCAN+U single point (30 atoms, 120 k-points, spin-polarised): 1.8 min on 16 vCPUs (AMD EPYC).", "Together these used 49 vCPU-minutes."]}}